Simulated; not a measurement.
{"formula": "CuPN2", "space_group": "I-42d", "property": "doping limits", "method": {"name": "r²SCAN supercells of the charged native defects, at one k-point, corrected for their size, and set against HSE06's band edges", "program": "VASP 6.6.1, with our DFT code for the band edges and the permittivity, and pydefect 0.10.1 for the correction", "known_error": "Where two crystals' limits differed by 0.75 eV or more, the one with the lower value had reached the higher measured carrier density in 26 of 26 p-type pairs, mostly against three oxides, and 36 of 47 n-type ones, and in wide gaps the limits can be too hopeful by 0.7 eV or more."}, "notes": ["The limits are from vacancies of Cu, P and N; interstitial Cu, P and N; the antisites N on Cu, Cu on N, P on Cu and Cu on P. Net charges are in brackets, with any spin. With its electrons paired, each is taken at its usual charges, or, if it has none, at growing charges of both signs, up to one that is too great for it, and beyond 4 only as far as its ions' full charges lead. Unpaired electrons are tried where one of those states has a level for them. A listed state needn't be the defect's stable one anywhere in the gap, and at a high charge may include carriers that the host traps beside it. The supercell has 96 atoms, and its images lie 9.9 Å apart. There, at one mean-value k-point, away from Γ, VASP relaxed 72 defect structures with PBEsol, and then, with r²SCAN, each defect's best at each charge that it held. A relaxation stops, often at its first step in the second functional, once it is predicted to gain under 4 meV more in the first or 8 meV in the second, and that gain is counted. One that runs out of steps may have up to 50 meV left. The size correction (after Kumagai and Oba) uses a static permittivity of 10.3 to 10.4 by axis.", "A limit is the Fermi level at which the first of these native defects costs nothing, and says nothing of whether a dopant dissolves or is shallow.", "The remaining notes are on the crystal's structure and ground state.", "The gap in r²SCAN is typically 20 to 30% too narrow, by our tests."], "structure": {"cell": {"a": 4.461, "c": 7.692}, "sites": [["Cu", "4a", 0, 0, 0], ["P", "4b", 0, 0, 0.5], ["N", "8d", 0.3341, 0.25, 0.125]], "relaxed_in": "r²SCAN", "starting_structure": "a calculated one from the Materials Project"}, "values": {"host_band_gap_eV": 3.29, "p_type_limit_above_valence_band_eV": -1.39, "n_type_limit_below_conduction_band_eV": 2.33, "growth_for_these_limits": "the only one that competing phases leave"}, "ground_state": {"method": "r²SCAN", "program": "our DFT code", "energy_above_hull_meV_per_atom": 16, "magnetic_order": "none"}, "notes_on_the_results": {"notes": ["Aligned by the mean electrostatic potential, HSE06's valence-band top lies 1.15 eV below r²SCAN's, and its conduction-band bottom 0.01 eV below r²SCAN's, whose gap is 2.14 eV with the supercell's settings. HSE06 can make a gap this wide too narrow, and both limits too hopeful. In our tests the limits were up to 0.7 eV too hopeful in main-group oxides and nitrides, and the gaps fell shortest in salts, while those of titanates and a tantalate were about right. The chemical potentials are bounded by the crystal's competing phases, calculated in our DFT code with r²SCAN at 0 K, and by N₂ at 1000 K and 1 bar, with free energies from CODATA and the NIST-JANAF tables. Any lower form of its own formula is ignored. These energies put the crystal 14 meV per atom above its competing phases of other formulas, which is within the functional's error, so it is taken as level with them, which narrows the chemical potentials' range or fixes them.", "p-type limit: −1.39 eV, counted from the valence-band top into the gap, and so inside the band. Only with the Fermi level there would P on Cu (2+) cost nothing. This is with chemical potentials, counted from the elements at 0 K, of 0.00 eV for Cu, −1.12 eV for P and 0.00 eV for N, in equilibrium with elemental Cu and solid P₃N₅ from the Materials Project. By these energies the crystal can't form from N₂ at 1000 K and 1 bar (−1.03 eV for N).", "In that growth, with the Fermi level at the valence-band top, the formation energies, in the order in which the donors would pin it, are 2.78 eV for P on Cu (2+), 4.37 eV for interstitial P (3+), 4.33 eV for Cu on N (2+), 4.97 eV for interstitial P (2+, spin 1/2), 2.87 eV for interstitial Cu (+), 3.03 eV for Cu on N (+, spin 1/2), 3.44 eV for the N vacancy (+), 3.51 eV for P on Cu (+, spin 1/2), 3.61 eV for interstitial N (+) and 4.46 eV for N on Cu (+, spin 1/2). Where a defect costs more at a greater charge, by these energies it never takes that charge with the Fermi level in the gap. P on Cu (2+) has 2 N at 1.87 to 1.90 Å, where Cu had 4 N at 2.09 Å (of which 2 N are now 2.46 to 2.53 Å away), and lies 0.4 Å off the site.", "n-type limit: 2.33 eV, counted from the conduction-band bottom into the gap. With the Fermi level there, the Cu vacancy (−) costs nothing. This is in the same growth.", "In that growth, with the Fermi level at the conduction-band bottom, the formation energies, in the order in which the acceptors would pin it, are −2.33 eV for the Cu vacancy (−), −0.57 eV for Cu on P (3−, spin 1/2), −0.43 eV for Cu on P (4−), 0.10 eV for the P vacancy (4−, spin 1/2), 0.52 eV for the P vacancy (5−), 1.96 eV for interstitial N (3−), 3.11 eV for the N vacancy (4−, spin 1/2), 1.58 eV for the N vacancy (2−, spin 1/2), 2.39 eV for the N vacancy (3−), 1.82 eV for N on Cu (2−), 2.17 eV for interstitial N (2−, spin 1/2), 1.13 eV for the N vacancy (−), 4.98 eV for Cu on N (4−), 4.72 eV for Cu on N (3−, spin 1/2), 4.32 eV for Cu on N (2−), 2.67 eV for N on Cu (−, spin 1/2), 3.24 eV for interstitial N (−) and 4.73 eV for Cu on N (−, spin 1/2). Where a defect costs more at a greater charge, by these energies it never takes that charge with the Fermi level in the gap. Around the Cu vacancy (−), its 4 nearest N (at first 2.09 Å away) move about 0.05 Å outwards.", "The N vacancy (3+), the N vacancy (2+), interstitial N (3+), interstitial N (2+), interstitial P (5+), interstitial P (4+), N on Cu (2+), Cu on N (4+), Cu on N (3+), P on Cu (4+) and P on Cu (3+) are left out, since each doesn't hold that charge here, and takes electrons from the valence band or from distant atoms. N on Cu (4−) and N on Cu (3−) are left out, since each doesn't hold that charge here, and gives electrons to the conduction band or to distant atoms. Whether a defect holds a charge was tested only in PBEsol or r²SCAN, so a state that is left out might be held with the Fermi level between r²SCAN's band edge and HSE06's. The p-type limit lies beyond r²SCAN's own band edge, so such a state could pin the Fermi level sooner. A hole or an electron in a wide orbital that is made of a band's own states is taken to move with that band's edge from r²SCAN to HSE06. The formation energies above include that change, which is 2.30 eV for the N vacancy (+), 1.15 eV for N on Cu (+, spin 1/2) and 2.30 eV for Cu on N (2+). Far inside a band, a charge state that wasn't calculated can form first. So may one that the defect doesn't hold at the band's edge. Such a limit can therefore be too hopeful, by up to about 1 eV."]}, "run_times": {"this_property": ["Our DFT code, r²SCAN single point (8 atoms, 5×5×5 k-mesh): 5 s on 4 vCPUs (AMD EPYC).", "Our DFT code, HSE06 single point with band energies (8 atoms, 5×5×5 k-mesh, bands at 2 k-points): 12 s on 16 vCPUs (AMD EPYC).", "Our DFT code, r²SCAN single point with band energies (8 atoms, 245 k-points, bands at 4 k-points): 7 s on 4 vCPUs (AMD EPYC).", "Our DFT code, r²SCAN DFPT Γ-point phonons, permittivity and Born charges with their ground state (8 atoms, 200 k-points, further k-points of its own for the field's response): 14 s on 16 vCPUs (AMD EPYC).", "pydefect, finite-size charge corrections, 103 runs: 2 to 4 s each on 4 vCPUs (AMD EPYC), summing to 4.5 min.", "Its runs, timed or not, include those on the perfect crystal, and any on an element, but not those behind its hull of competing phases."]}}